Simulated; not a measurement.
{"material": "A free film of wurtzite (P6₃mc) ZnO with (0001) faces, 6 layers of cations thick, in a 2×2 cell, at its crystal's own lattice, with 2 × (Cl⁻ added on the polarisation's positive face and H⁺ added on its negative one) in the cell", "series": ["A free film of a compound in the phase wurtzite (P6₃mc) with (0001) faces, 6 layers of cations thick, in a 2×2 cell, at its crystal's own lattice, with 2 × (Cl⁻ added on the polarisation's positive face and H⁺ added on its negative one) in the cell. What changes is the compound.", "A free film of wurtzite (P6₃mc) ZnO with (0001) faces, 6 layers of cations thick, in a 2×2 cell, at its crystal's own lattice. What changes is what cancels the polarisation's bound charge.", "A free film of wurtzite (P6₃mc) ZnO with (0001) faces, 6 layers of cations thick, in a 2×2 cell, at its crystal's own lattice, with n × (Cl⁻ added on the polarisation's positive face and H⁺ added on its negative one) in the cell. What changes is the number n."], "method": "Plane-wave PAW DFT in VASP 6.6.1, with static nuclei and a 600 eV cutoff, on a neutral periodic film of Zn24O24Cl2H2 with 14 Å of vacuum and a dipole correction. It was cut from the crystal's r²SCAN+rVV10 structure (indexed on a cell of 3.231, 3.231 and 5.200 Å at 90.0°, 90.0° and 120.0°), with a face of 6.461 × 6.461 Å at 60.0°. Energies are on a 3×3 k-mesh. Levels are on a 3×3 one with Γ, which can miss a band's edge, and so are HSE06's energies, as differences from r²SCAN+rVV10's. One-shot HSE06 is HSE06's energy and levels on r²SCAN+rVV10's orbitals, without self-consistency. There is no vibrational energy, substrate or electrode. The learned potential PET-MAD, with an electrostatic term of ours, relaxed 798 arrangements of a face on 1 cut of the crystal, with the inside held, and then 29 whole films. With its steps, r²SCAN+rVV10 relaxed 2 structures, and this is the lowest that keeps the phase. The others ended +0.08 eV from it. No larger cell was searched, and no other phase unless the film fell into it. Its cations were cut only as they can be in the face's smallest cell. Every atom was free, with no symmetry. The other functionals' values are single points on that structure and on its crystal's. By our own marks, a film keeps its phase if at most a twentieth of its middle layers' bonds break, as few are new, and as vectors they lie within 0.28 Å of the crystal's on average. A bond that moves by over 1.2 Å counts as broken.", "known_errors": ["We have no measured energy for this sort of ending.", "The crystals' ionisation energies in HSE06, one-shot or self-consistent, against 9 from photoemission on oxides and GaN: 7% off on average (our mark is 10%), and 3 are too large in size; the changes between them are 71% off (mark 50%), and 24 of 27 go the right way. This missed our marks.", "A search with twice the effort, from another seed, found a lower form, by over 0.02 J/m², in 3 of 34 films with an ending or moved ions that keep their phase. The largest gain was 0.09 J/m², or 8% of their mean surface energy.", "The records give the forms so found, but a film with no such start may have missed as much.", "With hydrogen on the faces, the levels depend on which of several nearly tied arrangements is lowest. In 33 of our first 94 watered films with several forms, those within 0.1 eV of each other differed by over 0.5 eV in the vacuum's step, and by up to 1.9 eV, or 30% of an ionisation energy.", "In PBEsol, Quantum ESPRESSO's energies for each area differ from VASP's by 1.1% on average, in 82 of our bare films.", "On average over the 27 of our bare ZnO films that had both, one-shot HSE06 differs from self-consistent HSE06 by 0.4% in the energy for each area, +0.32 eV (+5.0%) in the ionisation energy and +0.09 eV (+3.4%) in the gap."], "doubts": ["Some of these results are doubtful; see the notes after them."], "thickness_at_the_crystal's_density_nm": 1.56, "r²SCAN+rVV10_phase": "Of the 48 bonds that its middle has as cut, it has broken 0, and it has made 0 new. As vectors they lie 0.05 Å from the crystal's. The coordination there is 4.0. So it keeps its phase.", "energies": {"about": "The film's energy over that of its crystal and the gases, for the area of its two faces, so it's their mean. The cell takes up 2 HCl, as free molecules at 0 K.", "surface_energy_J_per_m2": {"r²SCAN+rVV10": 0.253, "r²SCAN": 0.147, "PBEsol": 0.105, "LDA": 0.14, "one-shot HSE06": 0.073, "spread_as_percent_of_the_main_value": 71}, "the_compound's_usual_phase": "wurtzite (P6₃mc)", "the_film's_energy_over_that_phase's_crystal_and_the_gases_meV_per_cation": {"r²SCAN+rVV10": 47.5, "r²SCAN": 27.7, "PBEsol": 19.8, "LDA": 26.3, "one-shot HSE06": 13.8}, "energy_of_the_change_from_the_bare_film_eV": {"for": "each pair of charges", "r²SCAN+rVV10": -3.924, "r²SCAN": -3.845, "PBEsol": -3.499, "LDA": -3.437, "methods_agree_on_the_sign": "yes"}}, "r²SCAN+rVV10_stress": {"about": "The film's stress beyond its crystal's, as the mean of its two faces. It's positive where a face would shrink, and x is along the cell's first axis.", "surface_stress_N_per_m": {"xx": 0.09, "yy": 0.97, "xy": 0.07}}, "r²SCAN+rVV10_polarisation": {"the_crystal's_bound_charge_by_formal_charges": "1.92 e on each face of the cell (85 μC/cm²), positive on the top", "opposite_charge_of_the_moved_ions_e": 2, "cations'_mean_shift_against_the_anions_along_x_y_and_the_normal_A": {"in_the_crystal": [0.0, 0.0, 0.624], "in_the_film's_middle": [0.0, -0.001, 0.645]}, "about_that_shift": "The film's is the crystal's, plus the mean change in each middle cation's offset from the centre of the 5 anions that are its nearest in the unstrained crystal.", "that_shift_in_the_middle_along_the_crystal's_as_percent_of_it": 103}, "levels_eV": {"the_top's_vacuum_over_the_bottom's": {"r²SCAN+rVV10": 2.43, "r²SCAN": 2.45, "PBEsol": 2.35, "LDA": 2.33}, "about_the_edges": "Against the vacuum beside each face. The film's own edges are its last filled and first empty levels, wherever in the film they lie. The crystal's edges are those of the bulk, placed by the mean potential at the middle layers' cations, so they leave out surface states and confinement.", "the_film's_own_edges": {"r²SCAN+rVV10": {"top": {"ionisation_energy": 7.16, "electron_affinity": 5.82}, "bottom": {"ionisation_energy": 4.73, "electron_affinity": 3.39}, "gap": 1.34}, "one-shot HSE06": {"top": {"ionisation_energy": 7.93, "electron_affinity": 5.54}, "bottom": {"ionisation_energy": 5.5, "electron_affinity": 3.11}, "gap": 2.39}}, "the_crystal's_edges": {"r²SCAN+rVV10": {"top": {"ionisation_energy": 7.28, "electron_affinity": 6.09}, "bottom": {"ionisation_energy": 4.85, "electron_affinity": 3.66}, "gap": 1.18}, "one-shot HSE06": {"top": {"ionisation_energy": 8.34, "electron_affinity": 5.76}, "bottom": {"ionisation_energy": 5.91, "electron_affinity": 3.33}, "gap": 2.58}}, "a_triplet's_energy_over_this_state_in_r²SCAN+rVV10": "about 2.7. "}, "r²SCAN+rVV10_structure": {"about": "Coordinations are Hoppe's effective ones, with their weighted bond lengths. An anion's charge is Bader's, with its hydrogens'. A face's anions are those down to 1.2 Å under its outer layer of cations.", "space_group_within_0.05_A": "P1", "its_cut_leaves_two_like_faces": false, "the_crystal": {"coordination": 4.0, "bond_A": 1.969, "bader_charge_e": 1.27, "anions": ["8 O on 4 cations at 1.97 Å, -1.27 e"]}, "layers_of_cations_from_the_top": {"coordination": [4.4, 4.0, 4.0, 4.0, 4.0, 3.8], "bond_A": [2.13, 1.974, 1.972, 1.971, 1.972, 1.956], "bader_charge_e": [1.26, 1.27, 1.27, 1.27, 1.27, 1.27]}, "spacings_between_them_A": [2.63, 2.605, 2.609, 2.609, 2.614], "their_changes_from_the_crystal's_percent": [1.2, 0.2, 0.4, 0.3, 0.6], "each_face's_anions_and_any_foreign_ones_inside": {"top": ["2 Cl on 3 cations at 2.49 Å, -0.62 e", "4 O on 4 cations at 1.98 Å, -1.26 e"], "bottom": ["2 O on 3 cations at 1.89 Å, -1.25 e", "2 OH on 3 cations at 2.05 Å, -0.65 e"]}, "cell_A": [[6.461, 0.0, 0.0], [3.231, 5.596, 0.0], [0.0, 0.0, 30.4]], "fractional_positions": {"Cl": "0.9801 0.5435 0.7696; 0.4803 0.5430 0.7696", "Zn": "0.8259 0.3511 0.7158; 0.3260 0.3511 0.7158; 0.3422 0.8187 0.7090; 0.8422 0.8188 0.7090; 0.1705 0.1625 0.6296; 0.6705 0.1625 0.6295; 0.6700 0.6637 0.6224; 0.1700 0.6636 0.6223; 0.8391 0.3259 0.5412; 0.3390 0.3257 0.5411; 0.3358 0.8322 0.5394; 0.8356 0.8321 0.5393; 0.1718 0.6613 0.4547; 0.6710 0.6607 0.4546; 0.6704 0.1636 0.4542; 0.1697 0.1629 0.4541; 0.8359 0.8272 0.3692; 0.3357 0.3274 0.3688; 0.3385 0.8297 0.3684; 0.8383 0.3301 0.3680; 0.1821 0.6745 0.2838; 0.6823 0.1740 0.2837; 0.6602 0.6528 0.2815; 0.1605 0.1522 0.2814", "O": "0.1717 0.1598 0.6956; 0.6717 0.1599 0.6956; 0.6678 0.6676 0.6860; 0.1678 0.6676 0.6860; 0.8403 0.3231 0.6060; 0.3402 0.3230 0.6059; 0.3333 0.8371 0.6038; 0.8333 0.8370 0.6037; 0.1719 0.6601 0.5195; 0.6717 0.6600 0.5193; 0.6695 0.1651 0.5187; 0.1694 0.1649 0.5186; 0.8377 0.8286 0.4337; 0.3375 0.8285 0.4332; 0.3372 0.3292 0.4332; 0.8370 0.3291 0.4327; 0.1692 0.6614 0.3474; 0.6696 0.1605 0.3474; 0.6710 0.6632 0.3472; 0.1714 0.1622 0.3471; 0.3382 0.3303 0.2622; 0.8382 0.8301 0.2621; 0.8392 0.3315 0.2617; 0.3393 0.8312 0.2615", "H": "0.3400 0.3324 0.2305; 0.8402 0.8318 0.2304"}}, "notes_on_the_results": {"doubts": ["The bare film that its change counts from is only metastable, 0.14 J/m² over one that has left the phase, in r²SCAN+rVV10."]}, "run_times": ["a crystal's r²SCAN+rVV10 relaxation in VASP, with steps from PET-MAD (4 atoms): 283 s on 8 vCPUs (AMD EPYC).", "a search of the faces with the learned potential PET-MAD, 5 runs (12 to 52 atoms): 166 to 314 s each on 16 vCPUs (AMD EPYC, Intel Xeon).", "a film's r²SCAN+rVV10 relaxation in VASP, with steps from PET-MAD, 2 runs (52 atoms): 960 to 1,331 s each on 32 vCPUs (AMD EPYC).", "relaxations with the learned potential PET-MAD, 2 runs (12 to 52 atoms): 27 to 30 s each on 8 vCPUs (AMD EPYC).", "a film's single points in VASP, in r²SCAN+rVV10, r²SCAN, PBEsol and the LDA, with Bader's charges by critic2 (52 atoms): 1,963 s on 32 vCPUs (AMD EPYC).", "a film's r²SCAN+rVV10 single point in VASP, as a triplet (52 atoms): 1,384 s on 32 vCPUs (AMD EPYC).", "a film's one-shot HSE06 single point in VASP, after one in r²SCAN+rVV10 (52 atoms): 1,381 s on 16 vCPUs (AMD EPYC).", "a crystal's single points in VASP, in r²SCAN+rVV10, r²SCAN, PBEsol and the LDA, with Bader's charges by critic2 (16 atoms): 358 s on 16 vCPUs (Intel Xeon).", "a crystal's one-shot HSE06 single point in VASP, after one in r²SCAN+rVV10 (16 atoms): 521 s on 16 vCPUs (AMD EPYC).", "a crystal's single points in VASP, in r²SCAN+rVV10, r²SCAN, PBEsol and the LDA, with Bader's charges by critic2, 2 runs (4 atoms): 164 to 258 s each on 8 vCPUs (AMD EPYC).", "a crystal's one-shot HSE06 single point in VASP, after one in r²SCAN+rVV10 (4 atoms): 370 s on 8 vCPUs (AMD EPYC).", "a film's r²SCAN+rVV10 relaxation in VASP, with steps from PET-MAD, 10 runs (12 atoms): 324 to 2,549 s each on 8 vCPUs (AMD EPYC, Intel Xeon).", "a film's single points in VASP, in r²SCAN+rVV10, r²SCAN, PBEsol and the LDA, with Bader's charges by critic2 (12 atoms): 905 s on 8 vCPUs (AMD EPYC).", "a film's r²SCAN+rVV10 single point in VASP, as a triplet (12 atoms): 965 s on 8 vCPUs (AMD EPYC).", "a molecule's r²SCAN+rVV10 relaxation in VASP, and its single points in the other functionals (2 atoms): 239 s on 16 vCPUs (AMD EPYC)."]}